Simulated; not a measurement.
{"formula": "Y2Ru2Al", "space_group": "Cmce", "property": "Bader charges", "method": {"name": "r²SCAN, with Bader's analysis of the density", "program": "our DFT code", "known_error": "In our tests on over 100 crystals, our DFT code's and VASP's mean charges of an element differed by 0.01 e in the median, and by about 0.3 e at most, in perchlorates, where our DFT code's match a calculation with all the electrons."}, "notes": ["A Bader charge is not an oxidation state: in a salt it's usually smaller, and in an alloy it also counts how the atoms share the space.", "Our own script averages the atoms' charges, and gives any maximum of the density on a bond between two like atoms of a non-metal or metalloid to those atoms.", "Electrons between the atoms, as in an electride, count as an atom's unless the density has a maximum there."], "structure": {"cell": {"a": 5.968, "b": 9.579, "c": 6.998}, "sites": [["Y", "8f", 0, 0.1608, 0.4081], ["Ru", "8e", 0.25, 0.4024, 0.25], ["Al", "4a", 0, 0, 0]], "relaxed_in": "r²SCAN", "starting_structure": "a guess, made by putting other elements into another crystal's structure, and relaxing or resizing it with learned potentials"}, "values": {"mean_charges_e": {"Y": 1.57, "Ru": -2.25, "Al": 1.36}, "mean_basin_volumes_Å3": {"Y": 15.8, "Ru": 28.9, "Al": 10.5}}, "ground_state": {"method": "r²SCAN", "program": "our DFT code", "energy_above_hull_meV_per_atom": 18, "magnetic_order": "none"}, "notes_on_the_results": {"notes": ["The remaining notes are on the crystal's structure and ground state.", "The crystal lies 18 meV per atom above another structure of this formula, one from OQMD in space group Immm."]}, "run_times": {"this_property": ["Our DFT code, r²SCAN single point with Bader charges (10 atoms, 480 k-points): 77 s on 4 vCPUs (Intel Xeon)."]}}